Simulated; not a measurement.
{"material": "amorphous Ta₆₄Hf₃₆ oxide", "nominal_atomic_percent": {"Hf": 10.84, "O": 69.88, "Ta": 19.28}, "how_its_cells_were_made": "The learned potential PET-MAD-S 1.6 cooled 6 melts of about 102 atoms (starting temperature 4400 to 4500 K) at 96 to 99 K/ps, with its pressure corrected to DFT's, to 45% of their starting temperature, and then to 300 K in a few ps. VASP, in r²SCAN+rVV10 without spin, then relaxed each glass's atoms and volume at 0 K. Springs kept the hot anions from pairing. So fast a quench leaves more disorder than a real glass has, and the composition may really crystallise or unmix.", "cell": "Number 2 of 6. One cell's values scatter about the glass's.", "atoms_in_the_cell": {"Hf": 11, "O": 72, "Ta": 20}, "structure": {"method": "A learned potential's quench, last relaxed in r²SCAN+rVV10 by our DFT code.", "cubic_cell_side_angstrom": 11.48, "positions_angstrom": {"Hf": [[8.66, 11.12, 10.86], [0.59, 5.26, 3.92], [9.7, 7.65, 0.44], [7.15, 7.18, 2.3], [8.36, 3.97, 3.93], [10.8, 6.71, 7.38], [5.14, 1.81, 3.22], [4.44, 2.18, 7.25], [5.51, 10.61, 1.18], [9.65, 0.51, 4.76], [5.61, 7.85, 7.02]], "O": [[1.81, 10.73, 0.61], [8.74, 0.29, 6.57], [2.54, 10.42, 9.28], [3.33, 4.59, 1.4], [9.25, 7.43, 8.45], [7.29, 3.94, 5.61], [0.03, 0.0, 5.13], [7.49, 5.18, 9.33], [6.21, 8.11, 8.94], [3.17, 1.96, 0.16], [7.29, 7.65, 4.38], [5.2, 4.01, 3.33], [1.04, 1.26, 10.15], [0.78, 4.25, 2.28], [5.1, 9.25, 5.6], [0.37, 5.44, 6.12], [2.24, 9.84, 6.67], [2.64, 7.85, 10.12], [3.07, 2.42, 2.99], [4.52, 7.11, 3.88], [2.47, 1.39, 6.34], [10.14, 4.85, 4.37], [7.19, 2.15, 3.29], [7.34, 10.68, 0.75], [6.48, 6.14, 6.89], [7.42, 3.97, 0.49], [8.85, 8.97, 10.61], [9.27, 3.22, 2.28], [9.99, 0.57, 2.76], [0.4, 10.04, 2.76], [4.52, 2.01, 5.11], [8.98, 7.98, 2.17], [8.9, 1.4, 0.28], [9.49, 0.74, 9.25], [0.72, 7.21, 3.47], [0.05, 5.64, 9.01], [3.35, 3.81, 6.52], [5.33, 6.33, 1.42], [8.21, 2.71, 7.92], [4.81, 8.94, 0.16], [5.83, 1.61, 1.13], [3.93, 1.6, 9.13], [0.15, 8.12, 0.81], [2.77, 7.28, 1.48], [8.75, 10.23, 4.38], [10.48, 10.77, 0.18], [6.75, 1.29, 9.91], [9.62, 2.52, 5.19], [9.47, 4.94, 7.1], [4.48, 11.41, 11.1], [4.96, 6.25, 10.35], [5.31, 3.73, 10.73], [6.01, 0.89, 7.19], [0.86, 3.25, 4.95], [7.63, 6.76, 0.25], [0.8, 1.63, 1.5], [5.93, 8.94, 2.46], [7.53, 5.42, 2.98], [10.24, 5.75, 0.19], [2.87, 9.29, 3.26], [11.4, 2.71, 7.52], [2.71, 4.96, 4.11], [3.72, 7.75, 7.6], [7.57, 8.9, 6.9], [10.07, 7.78, 5.77], [0.25, 0.07, 7.95], [0.67, 8.07, 7.99], [1.39, 4.04, 11.17], [4.93, 11.25, 3.05], [5.67, 3.59, 7.86], [10.4, 3.15, 10.05], [7.74, 10.57, 8.97]], "Ta": [[2.03, 3.13, 1.32], [4.6, 9.0, 3.84], [4.24, 5.43, 2.79], [10.68, 3.82, 6.14], [1.32, 8.42, 2.25], [7.68, 0.93, 7.98], [6.57, 5.32, 10.89], [2.77, 3.14, 4.93], [3.92, 7.39, 11.42], [11.08, 1.63, 9.04], [7.89, 2.42, 1.39], [7.95, 8.67, 8.9], [11.26, 4.71, 10.54], [1.31, 11.42, 6.48], [2.57, 0.19, 10.74], [2.34, 8.71, 8.39], [5.14, 1.91, 10.65], [11.36, 11.47, 1.65], [8.52, 8.64, 5.27], [7.26, 4.43, 7.4]]}}, "density": {"method": "The volume that VASP's r²SCAN+rVV10 gave after the learned potential's quench.", "known_error": "It was 4% from the measured density (root mean square) in 45 oxide glasses and dense films.", "g_per_cm3": 7.39}, "thermal_conductivity": {"method": "Calculated by the harmonic theory of Allen and Feldman, in r²SCAN+rVV10 without spin, by our plane-wave PAW DFT code. That relaxed the cell's atoms again at its volume, to 0.003 eV/Å, and found its force constants by perturbation theory, at 500 eV and Γ. They were interpolated to 4×4×4 wavevectors, with the long-ranged forces of the Born charges. A mode's diffusivity sums its couplings to the others by the heat flux, and we gave that sum's delta function a Gaussian's standard deviation of 1 meV, which is four spacings of the lower half of the modes. The modes have Bose–Einstein statistics, and the structure is frozen at every temperature. Anharmonicity, the long free paths of sound waves, any electrons' heat and a film's interfaces are left out.", "known_error": "It usually reads low, and it failed its check on films. For about 55 bulk oxide glasses at room temperature, it gave a median 0.8 of the measured value, and 0.65 to 1.1 for eight in ten. About a quarter of those were measured as diffusivities, which we multiplied by our own heat capacities. For 19 oxide and nitride films the median was 0.8 too, but that range was 0.5 to 1.6, and it predicted the changes between one laboratory's films no better than assuming none. In–Zn and In–Ga–Zn oxides read 0.45 to 0.75, and no oxide of Hf or Zr could be checked. Other temperatures are nearly unchecked, and the cold values can be much lower still, as Si₃N₄'s was at 100 K.", "at_300_k_w_per_m_k": 0.593, "along_x_y_and_z_at_300_k_w_per_m_k": [0.555, 0.617, 0.607], "by_temperature_w_per_m_k": {"100 K": 0.335, "150 K": 0.434, "200 K": 0.504, "250 K": 0.555, "300 K": 0.593, "400 K": 0.644, "500 K": 0.674, "600 K": 0.692}}, "dielectric_response": {"method": "Perturbation theory in r²SCAN+rVV10 by our DFT code, on a shifted 2×2×2 mesh, with the ions' part from the harmonic modes at Γ. One soft mode can dominate that part in a cell.", "known_error": "These weren't themselves checked against measurements. In 356 oxide cells both constants were a median 2% above those of a method in VASP, whose static constant erred by about 25% against measured oxides. That one was 1.6 to 1.8 times too high for five of nine films with much La or Zr, and only 0.4 to 0.6 of the four highest measured constants, those of Nb₂O₅, SrTa₂O₆, LaLuO₃ and a bismuth borate.", "electronic_dielectric_constant": 3.9, "static_dielectric_constant": 15.7, "mean_born_charges_e": {"Hf": 5.29, "O": -2.4, "Ta": 5.71}}, "run_times": ["r²SCAN+rVV10 relaxation, perturbation theory with a field and Allen–Feldman sums in our DFT code (103 atoms): 799 s on 16 vCPUs (AMD EPYC)."]}